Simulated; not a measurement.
{"formula": "BiSb3Te6", "space_group": "Cm", "property": "refractive index and optical absorption", "method": {"name": "r²SCAN with spin–orbit coupling, by independent particles, with the shift that would give HSE06's gap without the coupling, and without excitons, local fields or phonons", "program": "dft"}, "notes": ["Optical spectrum by independent particles, in the DFT code with r²SCAN and spin–orbit coupling, on the structure that r²SCAN+rVV10 relaxed, without excitons, local fields or phonons. Each transition is smeared by 0.1 eV, which limits how well an onset is placed.", "The remaining notes are on the crystal's structure and ground state.", "The ground state's two gaps alone don't show whether spin–orbit coupling has inverted the bands.", "Without spin–orbit coupling, the gap in r²SCAN+rVV10 of a compound of Pb, Bi or Po can be far wider than the real one, as it is in PbTe and Bi₂Te₃.", "With spin–orbit coupling a gap in r²SCAN+rVV10 is usually too narrow, unless the bands are inverted, so it needn't be nearer the real one than the gap without."], "caution": "Some of these results are doubtful; see the notes after them.", "structure": {"cell": {"a": 20.88, "b": 4.313, "c": 7.473, "beta": 96.87}, "sites": [["Bi", "2a", 0, 0, 0], ["Sb", "2a", 0.1931, 0, 0.3981], ["Sb", "2a", 0.4961, 0, 0.5022], ["Sb", "2a", 0.6881, 0, 0.8981], ["Te", "2a", 0.095, 0, 0.6962], ["Te", "2a", 0.2715, 0, 0.0896], ["Te", "2a", 0.4147, 0, 0.7988], ["Te", "2a", 0.5965, 0, 0.2028], ["Te", "2a", 0.7718, 0, 0.5937], ["Te", "2a", 0.9153, 0, 0.3132]], "relaxed_in": "r²SCAN+rVV10", "starting_structure": "a calculated one from the Alexandria database"}, "values": {"refractive_index_at_589_nm": null, "onset_of_direct_absorption_at_1_per_μm_eV": null}, "ground_state": {"method": "r²SCAN+rVV10", "program": "dft", "energy_above_hull_meV_per_atom": 0, "magnetic_order": "none"}, "notes_on_the_results": {"notes": ["Since the unshifted direct gap with the coupling is so narrow, none of the figures in these notes is given as a value.", "Every transition is moved up by 0.13 eV, which without the coupling would make the least direct gap 0.52 eV, as in HSE06. The coupling narrows r²SCAN's least direct gap by 0.25 eV, to 0.14 eV, which the shift makes 0.27 eV. It narrows r²SCAN's band gap by 0.30 eV, and the same change turns the 0.52 eV in HSE06 into 0.22 eV.", "Averaged over polarisations, absorption reaches 1 per μm (10⁴ cm⁻¹) at 0.27 eV, which is 0.05 eV above the band gap of 0.22 eV, and 10 per μm at 0.86 eV. At 589 nm (2.10 eV) it is 111 per μm.", "The polarisations' onsets lie close together: their spread, from where one reaches 1 per μm to where all do, is 0.03 eV.", "Up to 7 eV, the mean ε₂ has a peak of 51 at 1.9 eV.", "With the ions held, the mean permittivity is 47.88 in the static limit, for a long-wave index of 6.92 and a birefringence of 1.463. At 589 nm the mean refractive index is 4.78 (4.23 at 3° from c, 4.28 along b and 5.73 nearly perpendicular to the bc plane), with a birefringence of 1.499. That photon's energy lies above the direct gap, so the index there is the real part of a complex one, and can change fast with the wavelength. The mean index doesn't rise from 656 nm to 486, where it is 5.68 and 3.21, so it has no Abbe number.", "Sunlight (AM1.5G) offers 69.0 mA/cm² above the band gap of 0.22 eV, of which a film 500 nm thick on a mirror, with no reflection at its front, absorbs 68.9 by direct transitions. With only the radiative loss of a perfect absorber with that gap, the film's efficiency would be 1.9%.", "Without the coupling, by the same functional and shift, absorption would reach 1 per μm at 0.68 eV, which is 0.16 eV above its band gap of 0.52 eV; at 589 nm the absorption would be 117 per μm and the index 5.92; the film's efficiency would be 14.3%.", "Local fields would lower the index and the absorption most for light polarised perpendicular to its layers. The coupling could be strong enough here to have inverted the bands, which this crystal's symmetry wouldn't show. If it has, this isn't an ordinary insulator's spectrum. With the coupling the unshifted direct gap is under 0.15 eV. In this sum one k-point at so narrow a gap stands for its whole cell of the mesh, or is missed, so the absorption near the edge and the permittivity can be out several times over."], "on_the_method": {"known_error": "Our tests don't cover a spectrum that fails its checks."}}, "run_times": {"this_property": ["r²SCAN single point, 2 runs (10 atoms): 8 s (36 k-points) and 26 s (135 k-points) on 4 vCPUs (AMD EPYC).", "r²SCAN single point with band energies (10 atoms, 80 k-points, bands at 130 k-points): 25 s on 16 vCPUs (AMD EPYC).", "r²SCAN single point with band energies, 2 runs (10 atoms, 80 k-points): 21 s (bands at 15 k-points) and 23 s (bands at 5 k-points) on 4 vCPUs (AMD EPYC).", "HSE06 single point with band energies (10 atoms, 64 k-points, bands at 7 k-points): 76 s on 16 vCPUs (AMD EPYC).", "r²SCAN+SOC single point with band energies (10 atoms, 60 k-points, with a search for the band edges over many further k-points): 2.7 min on 16 vCPUs (AMD EPYC).", "r²SCAN+SOC ground state and band symmetries (10 atoms, 144 k-points): 97 s on 16 vCPUs (AMD EPYC).", "r²SCAN+SOC single point with independent-particle optics (10 atoms, 135 k-points, 1,080-point k-mesh for the optics, 116 empty bands): 24 min on 32 vCPUs (AMD EPYC).", "r²SCAN single point with independent-particle optics (10 atoms, 135 k-points, 1,080-point k-mesh for the optics, 58 empty bands): 2.8 min on 16 vCPUs (AMD EPYC).", "r²SCAN single point with independent-particle optics (10 atoms, 135 k-points, 58 empty bands): 27 min on 4 vCPUs (AMD EPYC).", "Together these used 17 vCPU-hours."]}}